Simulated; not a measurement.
{"formula": "KTlO", "space_group": "C2/m", "property": "band gap under pressure", "method": {"name": "r²SCAN, from cells of slightly less and more volume with the shape and atoms relaxed, at 0 K", "program": "dft", "known_error": "In our tests of r²SCAN on nine mostly stiff crystals without moments, the gap's dE/d ln V was on average 1.0 eV from the measured one and its dE/dP 7 meV per GPa, though a soft crystal's error per GPa can be many times that."}, "notes": ["The slopes leave out spin–orbit coupling, which can change them.", "The remaining notes are on the crystal's structure and ground state.", "The gap in r²SCAN is typically 20 to 30% too narrow, by our tests."], "caution": "Some of these results are doubtful; see the notes after them.", "values": {"gap_slope_with_pressure_meV_per_GPa": null, "gap_slope_with_log_volume_eV": 0.15, "least_direct_gap_slope_with_log_volume_eV": -1.52, "hydrostatic_bulk_modulus_GPa": null}, "structure": {"cell": {"a": 12.985, "b": 3.622, "c": 6.254, "beta": 106.86}, "sites": [["K", "4i", 0.1299, 0, 0.3473], ["Tl", "4i", 0.3621, 0, 0.1519], ["O", "4i", 0.2503, 0, 0.7837]], "relaxed_in": "r²SCAN", "starting_structure": "a measured one from the Crystallography Open Database"}, "ground_state": {"method": "r²SCAN", "program": "dft", "energy_above_hull_meV_per_atom": 0, "band_gap_eV": 1.5, "band_gap_with_spin_orbit_eV": 1.48, "magnetic_order": "none"}, "notes_on_the_results": {"notes": ["With 2% less and more volume (steps of 0.02 in ln V), and the shape and atoms relaxed, the pressure changes by +0.51 and −0.45 GPa, which is a bulk modulus of 24.0 GPa. Each 1% of volume changes a by 0.48%, b by 0.25% and c by 0.25%, and the angles too. Since layers, chains and molecules are too easily squeezed without dispersion forces, that modulus can't be trusted, and nor can a slope per GPa, so neither counts as a result.", "The r²SCAN gap changes by −2 meV when squeezed and by +4 meV when stretched, so dE/d ln V is 0.15 eV and dE/dP is −6.1 meV per GPa.", "The least direct gap changes by +30 meV when squeezed and by −30 meV when stretched, so its dE/d ln V is −1.52 eV and its dE/dP is 63.4 meV per GPa.", "A slope of under 1 eV in the volume is within the method's error, so even its sign is unsure."]}, "run_times": {"this_property": ["r²SCAN relaxation in a fixed cell, 9 runs (6 atoms, 288 k-points): from 7 s (1 step) to 14 s (5 steps) on 16 vCPUs (AMD EPYC), summing to 88 s.", "r²SCAN single point with band energies, 3 runs (6 atoms, 80 k-points): from 8 s (bands at 46 k-points) to 10 s (bands at 78 k-points) on 4 vCPUs (AMD EPYC), summing to 27 s.", "Together these used 25 vCPU-minutes."]}}